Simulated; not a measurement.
{"fragment": "Ni(CH2CCH2)", "formula": "NiC3H4", "face": "NiSi₂(111)", "about": "Part of a network of reactions for the thermal atomic layer deposition of NiSi2 on itself. The slab was cut from the crystal at rev-vdW-DF2's lattice (a = 5.437 Å), and is 10.9 Å thick, with its lowest 50% of atoms held and Si outermost. In rev-vdW-DF2 it had the lowest surface energy of 18 endings of 9 low-index faces that aren't polar, each in its smallest cell, at chemical potentials midway between those of the film's equilibria with its two neighbouring solids. In rev-vdW-DF2's tests of this slab with Cl, CO and an adatom, a finer k-mesh than the energies' moved an energy of adsorption by up to 0.02 eV (2.5%), a wider cell (where the site was the same) by 0.009 eV (1.1%), and more held layers by 0.01 eV (1.2%), where the percentages are of those energies' mean size.", "method": "Plane-wave PAW DFT. rev-vdW-DF2 made the structures and vibrations, from starts that learned potentials proposed, and r²SCAN+rVV10, optB88-vdW and RPBE are single points on those structures. optB88-vdW is close kin to rev-vdW-DF2, so their agreement shows little, and RPBE has no dispersion, so it binds large fragments too weakly. A star marks what is adsorbed. Each fragment is alone in its cell on a clean face, where a film that grows is crowded and rough. Energies are electronic, with no zero-point energy unless they say so. The slab is Ni36Si72, with its lowest 54 atoms held, in a cell of 1.15 nm² by 27.5 Å, with a dipole correction. Its k-mesh is 2×2 shifted for structures and 3×3 shifted for energies, which are extrapolated from a Gaussian smearing of 0.2 eV. Each energy had a search for lower electronic states. rev-vdW-DF2's also tested for a magnet, and the other methods have spin only where it found one. Free molecules and solids were relaxed in rev-vdW-DF2 too, in cells and meshes of their own, and each method has one cutoff for them and the slab. Atoms count as bonded within 1.22 times the sum of their covalent radii plus 0.1 Å, and hollows of different stacking aren't told apart. Wavenumbers are with the slab held still, so by the reduced mass the stretch of a bond to one of its atoms is too low, by up to about half where that atom is much the lighter.", "search": "The learned potential PET-MAD relaxed 112 starts, which were made by docking it at random sites. It then tried 64 changes to the lowest. Another learned potential relaxed 144 more starts. DFT relaxed 2 of the proposed structures.", "known_errors": ["Against 9 binding energies of H, O and small molecules on Ru, Rh and Ir, derived from measurements, the mean absolute error was 0.33 eV (29% of the mean size) in rev-vdW-DF2, 0.49 (43%) in r²SCAN+rVV10, 0.33 (29%) in optB88-vdW and 0.29 (25%) in RPBE. In rev-vdW-DF2, all of them were too strong. RPBE's error is mostly that of NH₃ and two alkanes, which it binds too weakly or not at all. In rev-vdW-DF2, 7 differences between them of over 0.2 eV (0.61 on average) were 25% off, and 100% had the right sign. So rev-vdW-DF2 missed our pass mark (0.2 eV and 25%, with differences under 50% off and 85% right in sign). Trends between faces are barely tested. No measured case had a halogen, a precursor or a large ligand, or was on Mo or a compound.", "In all 26 whole reactions that were checked against tabulated enthalpies (of metal halides, carbonyls and RuO₄), all four methods put the way from the gaseous precursor to the film too far uphill, by a mean 1.6 to 1.9 eV a molecule (47% to 57% of the mean size). Their spread doesn't show this error, and how it's shared among the steps is unknown.", "A random 75 early fragments were searched again, about three times as hard and from another seed. In rev-vdW-DF2 that found a state over 0.1 eV lower (3% of a mean formation energy) in 6 of them, by at most 0.8 eV. The larger ones among them had had about 50 to 65 starts on PET-MAD, where later ones have 112."], "first_starts_that_became_something_else_on_PET-MAD": {"Ni* + CH2CCH2*": 2}, "formation_energy_eV": {"reaction": "Ni(solid) + 3 CH4(g) → Ni(CH2CCH2)* + 4 H2(g)", "rev-vdW-DF2": 2.72, "r²SCAN+rVV10": 3.02, "optB88-vdW": 2.73, "RPBE": 3.56, "range": "0.84 eV, 28% of their mean size (0.30 eV without RPBE)", "signs": "agree"}, "in_rev-vdW-DF2": {"bonded": "Ni to 3 Ni and 4 Si; C to 1 Si (×2)", "bonds_to_the_slab_Å": {"Ni1–Si(s)": [2.25, 2.3, 2.37, 2.43], "Ni1–Ni(s)": [2.59, 2.62, 2.75], "C5–Si(s)": [1.9], "C6–Si(s)": [1.98]}, "own_bonds_Å": {"Ni1–C2": 2.12, "C2–H3": 1.09, "C2–H4": 1.09, "Ni1–C5": 2.15, "C2–C5": 1.4, "C5–C6": 1.54, "C6–H7": 1.11, "C6–H8": 1.11}, "bader_charge_e": -1.35, "bader_charges_e": {"Ni1": -0.06, "C2": -0.13, "H3": 0.03, "H4": 0.05, "C5": -0.71, "C6": -0.58, "H7": 0.03, "H8": 0.02}, "work_function_eV": {"clean": 4.74, "with_it": 4.37}, "d_band_centre_of_the_bonded_atoms_when_clean_eV": -2.67, "largest_move_of_a_slab_atom_Å": 0.32, "poses_and_their_eV_above_it_on_the_structures_mesh": [["Ni to 3 Ni and 4 Si; C to 1 Si (×2)", 0.0], ["Ni to 1 Ni and 2 Si; C to 1 Si", 0.47]], "structure_Å": "Ni1 0.00 0.00 0.67; C2 0.13 -1.01 2.53; H3 0.65 -0.50 3.35; H4 -0.94 -1.17 2.67; C5 0.85 -1.75 1.59; C6 2.38 -1.96 1.74; H7 2.52 -2.86 2.37; H8 2.82 -1.11 2.29; Si(s) -0.25 -0.03 -1.61; Ni(s) 1.70 -1.04 -1.02; Ni(s) -0.19 2.18 -0.72; Ni(s) -2.07 -1.22 -0.68; Si(s) -0.07 -2.34 0.03; Si(s) -2.06 1.03 0.12; Si(s) 1.82 1.14 0.00; Si(s) 3.44 -2.22 0.09"}, "run_times": ["a search for a fragment's poses with the learned potential PET-MAD (116 atoms): 752 s on 16 vCPUs (AMD EPYC).", "relaxations with a learned potential, and not DFT (116 atoms): 16 s on one shared H100.", "rev-vdW-DF2 relaxation of a slab, 3 runs (108 to 116 atoms): 33 to 298 s each on 16 vCPUs (AMD EPYC).", "rev-vdW-DF2 single point on a slab, with a search for lower electronic states, 3 runs (108 to 116 atoms): 26 to 389 s each on 16 vCPUs (AMD EPYC).", "r²SCAN+rVV10 single point on a slab, with a search for lower electronic states, 2 runs (108 to 116 atoms): 128 to 211 s each on 16 vCPUs (AMD EPYC).", "optB88-vdW single point on a slab, with a search for lower electronic states, 2 runs (108 to 116 atoms): 47 to 103 s each on 16 vCPUs (AMD EPYC).", "RPBE single point on a slab, with a search for lower electronic states, 2 runs (108 to 116 atoms): 41 to 45 s each on 16 vCPUs (AMD EPYC).", "rev-vdW-DF2 force constants of an adsorbate by finite differences in the DFT code, 2 runs (116 atoms): 358 to 716 s each on 16 vCPUs (AMD EPYC)."]}